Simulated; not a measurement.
{"formula": "Ti2Ta6V", "space_group": "C2/m", "property": "plasma frequency and Fermi velocity", "method": {"name": "r²SCAN", "program": "The DFT code and BoltzTraP2 26.3.1", "known_error": "In our tests on 28 metals, its plasma frequencies missed the measured ones by 13% in the median and were mostly too high, most of all in the magnets Fe and FeSn, at 1.7 and 2.6 times the measured."}, "notes": ["BoltzTraP2 interpolated the bands from 11111 irreducible k-points. The sums over the Fermi surface are at 300 K, without spin–orbit coupling. The plasma frequency is Drude's, unscreened. All electrons are taken to have one mean free path λ, which isn't calculated. Correlations that make electrons heavier are left out.", "These are the figures of the magnetic order that is given, and can change much with that order.", "The remaining notes are on the crystal's structure and ground state.", "r²SCAN can give a metal moments that are too large, or that the real one lacks, and can choose the wrong order."], "values": {"plasma_frequency_eV": 3.4, "rms_fermi_velocity_1e5_m_per_s": 2.37, "resistivity_times_mean_free_path_1e-16_ohm_m2": 11.3, "lowest_plasma_frequency_eV": 3.11, "highest_plasma_frequency_eV": 3.78, "resistivity_times_mean_free_path_along_best_axis_1e-16_ohm_m2": 9.84, "resistivity_times_mean_free_path_along_worst_axis_1e-16_ohm_m2": 12.4}, "structure": {"cell": {"a": 13.388, "b": 4.62, "c": 5.454, "beta": 111.14}, "sites": [["Ti", "4i", 0.2174, 0, 0.1046], ["Ta", "4i", 0.111, 0, 0.5475], ["Ta", "4i", 0.333, 0, 0.6705], ["Ta", "4i", 0.4445, 0, 0.2185], ["V", "2a", 0, 0, 0]], "relaxed_in": "r²SCAN", "starting_structure": "a calculated one from the Alexandria database"}, "ground_state": {"method": "r²SCAN", "program": "dft", "energy_above_hull_meV_per_atom": 79, "magnetic_order": "antiferromagnetic"}, "notes_on_the_results": {"notes": ["The plasma frequency is 3.78 eV at 29° from the normal to the ab plane, 3.27 at 10° from [10−1] and 3.11 along b, with a root mean square of 3.40. On their own k-mesh, these sums have 1.38 states per eV and atom at the Fermi level.", "The resistivity times λ is 9.84 × 10⁻¹⁶ Ω m² at 32° from [101], 12.2 at 16° from [10−1] and 12.4 along b, with a harmonic mean of 11.3."]}, "run_times": {"this_property": ["r²SCAN single point with band energies, 48 runs (18 atoms, 288 k-points, spin-polarised): from 52 s (bands at 72 k-points) to 2.9 min (bands at 427 k-points) on 16 vCPUs, summing to 81 min.", "BoltzTraP2, band interpolation and Boltzmann transport, 4 runs (18 atoms, 34 bands): from 5 s (72 irreducible k-points) to 14 s (1,411 irreducible k-points) on 4 vCPUs (Intel Xeon), summing to 32 s.", "BoltzTraP2, band interpolation and Boltzmann transport, 2 runs (18 atoms, 34 bands): 51 s (3,818 irreducible k-points) and 12 min (11,111 irreducible k-points) on 32 vCPUs.", "Together these used 29 vCPU-hours."]}}